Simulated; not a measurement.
{"formula": "GeSi", "space_group": "F-43m", "property": "point defect", "of": {"defect": "Mg on Si's site"}, "method": {"name": "HSE06 supercell at one k-point, with the atoms relaxed from where r²SCAN left them after a search in PBEsol, and corrected for its size, with r²SCAN's changes of energy in a larger supercell of 128 atoms", "program": "VASP 6.6.1, with our DFT code for the band gap and the permittivities, our DFT code for the step to the valence-band top, and pydefect 0.10.1 for the correction", "known_error": "This sort of defect wasn't checked systematically, but donors' levels deeper than 0.1 eV were 0.3 eV from measured ones on average, and anion vacancies' 0.5 eV; those tests had no larger supercell and no relaxation in the hybrid. This method failed a later check on impurities of many sorts, though it would have passed without the cases in Ge. It missed 11 of 52 measured levels, and we allowed at most a fifth. With each missed one put at a band edge, it was off by 17% of the gap on average, and a guess of mid-gap by 24%. That leaves out 54 more, which it hadn't settled or hadn't been run for. Of the 33 in hosts other than Ge it missed 2, and was off by 9%, against that guess's 24%. Any check of this hybrid's levels against measurement, here or in the notes, used r²SCAN's step from the supercell's highest filled level to the valence-band top. None was repeated with the hybrid's own step, which is used here. That step is calculated in our DFT code, and is taken to be the same in VASP."}, "notes": ["This Mg has no valence electron left to give once the defect's charge is −2, so at 0 the further holes are on the host's atoms. Only the nearest neighbours are listed, so longer bonds may be left out."], "caution": "Some of these results are doubtful; see the notes after them.", "values": {"host_band_gap_eV": 1.1, "stable_charges": [0, -1, -2], "further_charges_may_be_stable": true, "transition_levels": [{"charges": "0/-1", "above_valence_band_eV": null, "below_conduction_band_eV": null}, {"charges": "-1/-2", "above_valence_band_eV": 0.7, "below_conduction_band_eV": 0.4}], "capture_of_a_carrier": {"charge_before": -2, "captures": "hole", "zero_phonon_line_eV": 0.7, "relaxation_energy_eV": 0.15, "mean_phonon_energy_meV": 35, "huang_rhys_factor": null, "classical_barrier_to_nonradiative_capture_eV": null, "emission_peak_if_radiative_eV": 0.55, "emission_width_at_300_K_eV": 0.22}}, "structure": {"cell": {"a": 5.545}, "sites": [["Ge", "4a", 0, 0, 0], ["Si", "4c", 0.25, 0.25, 0.25]], "relaxed_in": "r²SCAN", "starting_structure": "a calculated one from the Materials Project"}, "ground_state": {"method": "r²SCAN", "program": "our DFT code", "energy_above_hull_meV_per_atom": 13, "magnetic_order": "none"}, "notes_on_the_results": {"notes": ["Charges from +2 to −2 were calculated, in a supercell of 54 atoms whose images lie 11.8 Å apart. There, at one mean-value k-point, away from Γ, VASP relaxed 16 defect structures with PBEsol, and then, with r²SCAN, the best at each charge that the defect held. A relaxation stops, often at its first step in the second functional, once it is predicted to gain under 4 meV more in the first or 8 meV in the second, and that gain is counted. One that runs out of steps may have up to 50 meV left. The size correction (after Kumagai and Oba) uses a static permittivity of 13.0.", "VASP then relaxed the perfect cell and five of the defect's structures in HSE06, on the same lattice. The perfect cell's atoms hardly moved. The valence-band top is the perfect cell's highest level, moved by HSE06's own step from its k-point to the true top, and the gap of 1.1 eV is HSE06's by our DFT code. The step from the perfect cell's highest filled level to the valence-band top is 0.26 eV, by two HSE06 runs in our DFT code on r²SCAN's structures: the perfect supercell at its one k-point, and the crystal's own cell on a k-mesh. Having only one k-point shifts that level, usually downwards through the exact exchange, and counting the step from it cancels that error.", "A carrier is widely spread in the hybrid. In so small a cell its exchange with itself and the size correction then make its level too deep, so that isn't settled. In our tests such acceptors came out 0.15 to 0.35 eV deeper than measured.", "A charge of +1 isn't counted, since its last carriers are probably the band's own, which only so small a cell holds near the defect.", "With r²SCAN, VASP also relaxed the states that are stable or nearly so in a larger supercell, of 128 atoms whose images lie 15.7 Å apart, and corrected them likewise. That changed their energies by +0.08 eV at +1, +0.12 eV at 0, +0.02 eV at −1 and −0.11 eV at −2. HSE06 wasn't run in that cell, and its energies at those charges are given the same changes. A still larger cell might move a level by up to as much again, either way.", "As the Fermi level rises through the gap, the defect's charge seems to go from +1 to 0, then −1, then −2. (+1/0) isn't settled, and came out 0.08 eV above the valence-band top and 1.02 eV below the conduction-band bottom. (0/−1) isn't settled, and came out 0.35 eV above the valence-band top and 0.74 eV below the conduction-band bottom. (−1/−2) lies 0.70 eV above the valence-band top and 0.40 eV below the conduction-band bottom.", "Counting from the valence-band top, the study from r²SCAN's energies, in the same gap, has (0/−1) at 0.24 eV; (−1/−2) at 0.56 eV.", "At a charge of −2, it has 4 Ge at 2.46 Å, where Si had 4 Ge at 2.40 Å. At a charge of −1, with one unpaired electron and 50% of the atoms' spin on two Ge, it has 4 Ge at 2.48 to 2.53 Å, where Si had 4 Ge at 2.40 Å. At a charge of 0, it has 4 Ge at 2.48 to 2.61 Å, where Si had 4 Ge at 2.40 Å. At a charge of +1, with one unpaired electron and 49% of the atoms' spin on three Ge, it has 4 Ge at 2.52 to 2.67 Å, where Si had 4 Ge at 2.40 Å.", "The defect's own relaxation in HSE06 gained 0.03 eV at +2, 0.02 eV at +1, 0.02 eV at 0, 0.01 eV at −1 and 0.00 eV at −2. At a charge of +1 a carrier has a wide orbital, which in so small a cell gains up to 0.11 eV too much by exchange with itself, so it may be bound that much less.", "At a charge of −2 the defect can capture a hole from the valence-band top, which frees 0.70 eV. The atoms then move, and give 0.15 eV to phonons, so the emission peaks at 0.55 eV. By the forces that set off that motion, the phonons' mean energy is 35 meV. That makes the band 0.17 eV wide at half its height in the cold, and 0.22 eV at 300 K. The classical barrier to capture and the Huang–Rhys factor are too sensitive to the small forces that were left on the initial structure to be given. Any error in HSE06's gap passes into these energies. Stiff modes rule the phonons' mean energy, so a Huang–Rhys factor made from it would be a lower bound. In our one test, HSE06 put the emission of C in GaN 0.6 eV too low.", "In r²SCAN another spin lay about as low at a charge of 0. The hybrid wasn't run with that spin, so such a charge may be more stable than it seems here.", "Another form of this crystal is 5 meV per atom lower, so this one may be unstable to a distortion that this supercell can't hold.", "The functionals r²SCAN, HSE06 and DD-RSH-CAM agree that this defect can turn negative (an acceptor level), and that it is stable at a charge of 0, −1 and −2. A level counts here however deep it is, and needn't dope the crystal. Further charges may be stable in HSE06 and DD-RSH-CAM. The one level that can be compared is (−1/−2): r²SCAN, HSE06 and DD-RSH-CAM put it 51%, 64% and 71% of the way up their gaps, and differ by 20% of the gap. Levels that aren't settled in HSE06 or DD-RSH-CAM are left out of this comparison, and the functionals may differ more on those. These results aren't independent: each hybrid starts from r²SCAN's structures and spins and tries no other charge, and r²SCAN takes HSE06's band edges.", "The remaining notes are on the crystal's structure and ground state.", "At its size, the gap in r²SCAN is typically 20 to 40% too narrow, by our tests, and can be under half the real one."]}, "run_times": {"this_property": ["Our DFT code, r²SCAN single point (2 atoms, 6×6×6 k-mesh): 2 s on 4 vCPUs (AMD EPYC 9R05).", "Our DFT code, HSE06 single point with band energies (2 atoms, 7×7×7 k-mesh, bands at 3 k-points): 6 s on 16 vCPUs (AMD EPYC).", "Our DFT code, r²SCAN single point with band energies (2 atoms, 432 k-points, bands at 4 k-points): 3 s on 4 vCPUs (Intel Xeon 6975P-C).", "Our DFT code, r²SCAN DFPT Γ-point phonons, permittivity and Born charges with their ground state (2 atoms, 7×7×7 k-mesh, 10×10×10 k-mesh for the density and further k-points of its own for the field's response): 12 s on 4 vCPUs (Intel Xeon 6975P-C).", "pydefect, finite-size charge corrections, 25 runs: 1 to 3 s each on 4 vCPUs, summing to 59 s.", "Our DFT code, HSE06 single point of the perfect supercell for the step to the valence-band top (54 atoms, 1 k-point): 18 s on 16 vCPUs (Intel Xeon).", "Our DFT code, HSE06 single point with band edges for the step to the valence-band top (2 atoms, 576 k-points): 9 s on 16 vCPUs (Intel Xeon).", "Its runs, timed or not, include those on the perfect crystal, and the semilocal search for the defect's structures."]}}